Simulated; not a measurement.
{"formula": "CuInSe2", "space_group": "I-42d", "property": "point defect", "of": {"defect": "F on Se's site"}, "method": {"name": "r²SCAN supercell at one k-point, searched from several starting structures in PBEsol, corrected for its size, and set against HSE06's band edges, with the energies of the states that are stable or nearly so from a larger supercell of 128 atoms", "program": "VASP 6.6.1, with our DFT code for the band edges and the permittivity, and pydefect 0.10.1 for the correction", "known_error": "Twenty donors' levels were 0.15 eV from measured ones on average, but the seven deeper than 0.1 eV were 0.4 off and the worst 1.4; formation energies were 0.5 eV off for Schottky and Frenkel pairs, nearly all in halides, and a like calculation of neutral oxygen vacancies was 0.8 eV off; those tests had no larger supercell and no host whose gap r²SCAN closes."}, "notes": ["Charges from +1 to −3 were calculated, in a supercell of 48 atoms whose images lie 10.9 Å apart. There, at one mean-value k-point, away from Γ, VASP relaxed 21 defect structures with PBEsol, and then, with r²SCAN, the best at each charge that the defect held. A relaxation stops, often at its first step in the second functional, once it is predicted to gain under 4 meV more in the first or 8 meV in the second, and that gain is counted. One that runs out of steps may have up to 50 meV left. The size correction (after Kumagai and Oba) uses a static permittivity of 14.3 to 14.7 by axis, from our DFT code's perturbation theory with r²SCAN. That functional gives this crystal next to no gap, so the permittivity is a rough one, from a coarse k-mesh that avoids the points of high symmetry.", "F₂ is taken as no richer than at 1000 K and 1 bar, and all else is at 0 K.", "The remaining notes are on the crystal's structure and ground state.", "r²SCAN puts Cu's and Ag's filled d levels too high, so such a compound's gap is typically 0.6 to 1.1 eV too narrow, and can close."], "caution": "Some of these results are doubtful; see the notes after them.", "values": {"host_band_gap_eV": 0.76, "stable_charges": [1, 0], "further_charges_may_be_stable": true, "transition_levels": [{"charges": "+1/0", "above_valence_band_eV": 0.75, "below_conduction_band_eV": 0.01, "kind": "shallow donor"}], "formation_energy_with_fermi_level_at_valence_band_top_eV": {"+1": 0.64, "0": 1.39, "-1": 2.51}, "formation_energy_with_fermi_level_in_mid_gap_eV": 1.02, "growth_for_these_energies": {"favours_the_defect": "most", "chemical_potentials_from_elements_at_0_K_eV": {"F": -3.58, "Se": -0.87}, "in_equilibrium_with": ["elemental Cu", "solid InF₃ from the Materials Project", "solid InSe from the Materials Project"]}}, "structure": {"cell": {"a": 5.803, "c": 11.67}, "sites": [["Cu", "4a", 0, 0, 0], ["In", "4b", 0, 0, 0.5], ["Se", "8d", 0.2205, 0.25, 0.125]], "relaxed_in": "r²SCAN", "starting_structure": "a measured one from the Crystallography Open Database"}, "ground_state": {"method": "r²SCAN", "program": "our DFT code", "energy_above_hull_meV_per_atom": 0, "magnetic_order": "none"}, "notes_on_the_results": {"notes": ["Aligned by the mean electrostatic potential, HSE06's valence-band top lies 0.56 eV below r²SCAN's, and its conduction-band bottom 0.15 eV above r²SCAN's, whose gap is 0.04 eV with the supercell's settings. Since its bands meet or nearly do, r²SCAN's edges needn't be the same states as HSE06's, so whatever rests on them is rough. Unless it is said below, a deep level stays put while those edges move, so its depth changes by that edge's shift.", "With r²SCAN, VASP also relaxed the states that are stable or nearly so in a larger supercell, of 128 atoms whose images lie 16.4 Å apart, and corrected them likewise. That changed their energies by 0.00 eV at +1. The results include those changes, while the structures and any other state's energy are the first cell's. Counting from the valence-band top, the first cell alone gave (+1/0) shallow, under 0.01 eV from the conduction-band bottom by a hydrogen-like model.", "The level (+1/0) is shallow: no deeper state of its electron was found by a search that began in PBEsol, and a hydrogen-like model with a calculated band mass of 0.067 free-electron masses binds it by under 0.01 eV. No negative state was found to be stable in the gap (though the crossing (+1/−1) lies only 0.18 eV inside the conduction band).", "At a charge of +1, it has 2 In at 2.17 Å, where Se had 2 Cu at 2.42 Å and 2 In at 2.62 Å, and lies 1.0 Å off the site.", "At a charge of −1 it or the atoms near it can rearrange, but the best such structure that was found misses being stable by 0.37 eV where it comes nearest: it has 1 In at 2.22 Å and 2 Cu at 2.24 to 2.39 Å, where Se had 2 Cu at 2.42 Å and 2 In at 2.62 Å, and lies 0.9 Å off the site, and one In atom has moved 0.7 Å towards the defect's site.", "With the Fermi level at the valence-band top, the formation energy is 4.26 eV at a charge of −2 and 5.84 eV at −3. By these runs those charges are never stable, and in a larger cell the defect may not keep them.", "A DX centre isn't ruled out, since the search has missed that deep state of charge −1 in other such donors. With so narrow a gap in r²SCAN the bands are far from parabolic, so the band mass is rough, and so is a shallow level's depth. Only the nearest neighbours are listed, so longer bonds may be left out."]}, "run_times": {"this_property": ["Our DFT code, r²SCAN single point (8 atoms, 75 k-points): 8 s on 4 vCPUs (AMD EPYC).", "Our DFT code, HSE06 single point with band energies, 2 runs (8 atoms, 75 k-points): 48 s (bands at 1 k-point) and 62 s (bands at 3 k-points) on 16 vCPUs (AMD EPYC).", "Our DFT code, HSE06 single point (8 atoms, 75 k-points): 34 s on 16 vCPUs (AMD EPYC).", "Our DFT code, r²SCAN single point with band energies (8 atoms, 5×5×5 k-mesh, bands at 4 k-points): 9 s on 4 vCPUs (AMD EPYC).", "Our DFT code, r²SCAN DFPT permittivity and Born charges with their ground state (8 atoms, 75 k-points): 13 min on 4 vCPUs (AMD EPYC).", "Our DFT code, r²SCAN DFPT Γ-point phonons with their ground state (8 atoms, 75 k-points): 11 min on 16 vCPUs (AMD EPYC).", "pydefect, finite-size charge corrections, 23 runs: 2 to 4 s each on 4 vCPUs (Intel Xeon), summing to 54 s.", "Its runs, timed or not, include those on the perfect crystal, and any on an element, but not those behind its hull of competing phases."]}}